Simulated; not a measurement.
{"formula": "Cs2Pd(NO2)2Cl2", "space_group": "P-1", "property": "refractive index and optical absorption", "method": {"name": "r²SCAN by independent particles, moved to HSE06's gap, without excitons, local fields, phonons or spin–orbit coupling", "program": "dft", "known_error": "In our tests on 54 crystals with direct gaps over 1.2 eV, it missed the refractive index measured below the gap by 3% on average, while Abbe numbers were about a quarter too high, and absorption near the edge was often only half the measured."}, "notes": ["If this gap lies between the filled and the empty d levels of Pd, excitations within that shell can absorb light far below it.", "The onsets share the error of HSE06's gap. We have no test on such crystals, and in our tests on nine compounds of Pd, Pt or Ir without moments, none an oxide, fluoride or chloride, HSE06 missed the measured gap by 0.3 eV on average, either way.", "The remaining notes are on the crystal's structure and ground state.", "In our tests on compounds of Rh, Ir, Pd, Pt or Au with oxygen or a halogen, the gap in r²SCAN was typically 30 to 50% narrower than HSE06's, which may itself be too wide."], "caution": "Some of these results are doubtful; see the notes after them.", "values": {"refractive_index_at_long_wavelengths": 1.7, "electronic_permittivity": 2.88, "refractive_index_at_589_nm": 1.74, "refractive_index_at_589_nm_by_polarisation": {"at 49° from b": 1.63, "at 13° from c": 1.75, "at 45° from a": 1.85}, "birefringence_at_long_wavelengths": 0.175, "birefringence_at_589_nm": 0.224, "abbe_number": 20, "onset_of_direct_absorption_at_1_per_μm_eV": 4.18, "onset_above_band_gap_eV": 0.17, "onset_of_direct_absorption_at_10_per_μm_eV": 4.27, "direct_absorption_at_589_nm_per_μm": 0, "efficiency_of_an_ideal_solar_cell_0.5_μm_thick_by_direct_absorption_percent": 0.0}, "structure": {"cell": {"a": 6.081, "b": 6.786, "c": 7.86, "alpha": 57.7, "beta": 78.53, "gamma": 83.01}, "sites": [["Cs", "2i", 0.2733, 0.3606, 0.3049], ["Pd", "1a", 0, 0, 0], ["N", "2i", 0.2355, 0.2444, 0.8668], ["Cl", "2i", 0.1676, 0.8455, 0.7991], ["O", "2i", 0.2386, 0.4041, 0.6865], ["O", "2i", 0.3734, 0.2352, 0.966]], "relaxed_in": "r²SCAN", "starting_structure": "a calculated one from the Open Quantum Materials Database"}, "ground_state": {"method": "r²SCAN", "program": "dft", "energy_above_hull_meV_per_atom": 55, "magnetic_order": "none"}, "notes_on_the_results": {"notes": ["Every transition is moved up by 1.33 eV, which makes the least direct gap 4.14 eV, as in HSE06. The band gap in HSE06 is 4.01 eV, and without phonons nothing is absorbed between the two.", "The transition across r²SCAN's least direct gap, at Γ, is forbidden or nearly so: its Kane energy 2|p|²/m is under 0.01 eV. The first transition at that point whose mean Kane energy is 1 eV or more lies 0.15 eV higher.", "Some polarisation reaches 1 per μm at 4.16 eV, and at 4.48 eV all of them do, a spread of 0.32 eV. The first polarisation lies at 38° from a and the last at 46° from a, 84° apart.", "Up to 11 eV, the mean ε₂, smoothed by 0.1 eV, has peaks of 4.5 at 4.4 eV, 0.65 at 5.1 eV, 5.8 at 6.5 eV and 3.1 at 7.1 eV.", "Spin–orbit coupling, which is left out, narrows the band gap by 0.06 eV, and may move the onsets by as much."]}, "run_times": {"this_property": ["HSE06 single point with band energies (11 atoms, 36 k-points, bands at 7 k-points): 21 s on 16 vCPUs (Intel Xeon).", "r²SCAN single point with independent-particle optics (11 atoms, 80 k-points, 97 bands, k·p interpolation between the k-points): 2.1 min on 4 vCPUs (Intel Xeon).", "r²SCAN single point with independent-particle optics (11 atoms, 80 k-points, 1 k-point for the optics, 28 empty bands): 58 s on 4 vCPUs (Intel Xeon).", "Together these used 18 vCPU-minutes."]}}